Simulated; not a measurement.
{"formula": "Cu2CdGeSe2S2", "space_group": "C2", "property": "core-level binding energy in X-ray photoemission", "of": {"line": "Ge 3d5/2"}, "method": {"name": "HSE06 without the valence electrons' spin–orbit coupling, with a core electron taken out of one atom in a supercell of 48 atoms, and the valence electrons relaxed (ΔSCF)", "program": "dft", "known_error": "In our tests without moments, this calculation in HSE06 put 15 measured lines of elements past Ti too low by 0.4 to 2.8 eV, so only differences between one element's crystals should be set against measurements."}, "notes": ["The hole leaves the supercell charged. The DFT code adds 0.21 eV for its periodic images, with the electrons' permittivity of 9.3 to 10.4 that it gives in r²SCAN.", "Counted from the valence band's top, an energy tells as much of that top as of the atom's charge, and a spectrum that is counted from the Fermi level would lie higher.", "The energies are the calculation's own, with no measured line to set their scale. In the supercell, the DFT code's search for a lower state of the electrons was off. Satellites, vibrations and surfaces are left out.", "The remaining notes are on the crystal's structure and ground state.", "r²SCAN puts Cu's and Ag's filled d levels too high, so such a compound's gap is typically 0.6 to 1.1 eV too narrow, and can close."], "structure": {"cell": {"a": 12.092, "b": 5.626, "c": 5.64, "beta": 117.02}, "sites": [["Cu", "4c", 0.2505, 0, 0.2798], ["Cd", "2a", 0, 0.4955, 0], ["Ge", "2b", 0, 0.015, 0.5], ["Se", "4c", 0.1381, 0.7775, 0.8663], ["S", "4c", 0.1313, 0.2344, 0.4021]], "relaxed_in": "r²SCAN", "starting_structure": "a calculated one from the Open Quantum Materials Database"}, "values": {"binding_energy_from_the_valence_band_top_eV": 29.93, "counted_from": "the valence band's top"}, "ground_state": {"method": "r²SCAN", "program": "dft", "energy_above_hull_meV_per_atom": 12, "magnetic_order": "none"}, "notes_on_the_results": {"notes": ["The same calculation in plain r²SCAN gives 31.12 eV. Part of that difference is the core's own, and alike in all of the element's crystals."]}, "run_times": {"this_property": ["HSE06 single point (8 atoms, 48 k-points): 17 s on 16 vCPUs (AMD EPYC).", "r²SCAN DFPT permittivity and Born charges with their ground state (8 atoms, 200 k-points, further k-points of its own for the field's response): 77 s on 16 vCPUs (AMD EPYC).", "pydefect, image-charge correction: 2 s on 4 vCPUs (AMD EPYC).", "HSE06 ΔSCF core-level binding energy from a ground state and a spin-polarised core-hole run (48 atoms, 8 k-points): 39 min on 32 vCPUs (AMD EPYC).", "r²SCAN single point (8 atoms, 48 k-points): 15 s on 4 vCPUs (AMD EPYC).", "r²SCAN ΔSCF core-level binding energy from a ground state and a spin-polarised core-hole run (48 atoms, 8 k-points): 95 s on 16 vCPUs (AMD EPYC).", "Together these used 22 vCPU-hours."]}}